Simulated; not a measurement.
{"formula": "ZrZn2Ga3", "space_group": "Cmmm", "property": "relaxed structure and formation energy", "method": {"name": "r²SCAN", "program": "dft", "known_error": "On alloys and other crystals with few anions or none in our tests, it missed measured formation enthalpies by 0.05 eV per atom and volumes by 1.5% on average. Its competing phases and elements may have used any of our builds. Put on one zero, their energies agreed within 0.13 meV per atom in nine of ten, but about one magnetic run in fifty ended in another state."}, "notes": ["A learned potential took the relaxation's first steps, and DFT finished it. No distortion of lower symmetry was looked for, except any that an order of spins or orbitals brings, so the crystal may be unstable against one.", "The hull is built from a list of measured and predicted phases of these elements, in the same method. Most of those were relaxed by a learned potential and then loosely by DFT, which in a few left the potential's cell as it was.", "In our tests the cohesive energies of 22 transition metals missed by 0.4 eV per atom on average, and a compound carries its elements' errors in proportion.", "The states at the Fermi level are averaged over about 0.1 eV.", "A label such as Ga1 counts that element's sites, in the structure's order.", "The formation energy is relative to ω-Zr (lower in r²SCAN than its usual form), hcp Zn and α-Ga.", "Our list of phases has no other structure of this formula, so none was compared."], "structure": {"cell": {"a": 4.001, "b": 12.231, "c": 3.976}, "sites": [["Zr", "2a", 0, 0, 0], ["Zn", "4i", 0, 0.3243, 0], ["Ga", "2c", 0.5, 0, 0.5], ["Ga", "4j", 0, 0.172, 0.5]], "relaxed_in": "r²SCAN", "before_relaxation": {"source": "a calculated one from the Alexandria database", "space_group": "Cmmm", "cell": {"a": 4.023, "b": 12.394, "c": 4.028}, "sites": [["Zr", "2a", 0, 0, 0], ["Zn", "4i", 0, 0.3262, 0], ["Ga", "2c", 0.5, 0, 0.5], ["Ga", "4j", 0, 0.1718, 0.5]]}}, "values": {"formation_energy_eV_per_atom": -0.288, "energy_above_hull_meV_per_atom": 64, "cohesive_energy_eV_per_atom": 3.15, "band_gap_eV": 0.0, "states_at_fermi_level_per_eV_per_atom": 0.23, "unenhanced_sommerfeld_coefficient_mJ_per_K2_per_mol_of_atoms": 0.55, "density_g_per_cm3": 7.36, "volume_Å3_per_atom": 16.22, "magnetic_order": "none", "dimensions_of_bonding": 3, "is_polar": false, "nearest_neighbours_Å": {"Zn–Zn": 2.7, "Zn–Ga": 2.72, "Zr–Ga": 2.82}, "neighbours": {"Zr": "8 Ga (4 at 2.82 and 4 at 2.89 Å) and 4 Zn at 2.94 Å [cuboctahedron]", "Zn": "2 Zn at 2.70 Å, 8 Ga (2 at 2.72, 4 at 2.82 and 2 at 2.93 Å) and 2 Zr at 2.94 Å [cuboctahedron]", "Ga1": "4 Zr at 2.82 Å, 4 Ga at 2.90 Å and 4 Zn at 2.93 Å [cuboctahedron]", "Ga2": "6 Zn (2 at 2.72 and 4 at 2.82 Å), 4 Ga (2 at 2.76 and 2 at 2.90 Å) and 2 Zr at 2.89 Å [cuboctahedron]"}, "shortest_distances_of_other_pairs_Å": {"Zr–Zr": 3.98}, "lowest_mixture_of_other_formulas": [{"formula": "ZrZnGa2", "space_group": "P4/mmm", "share_of_atoms": 0.667, "formation_energy_eV_per_atom": -0.529, "structure_is_by_analogy": true}, {"formula": "Ga", "share_of_atoms": 0.167}, {"formula": "Zn", "share_of_atoms": 0.167}], "energy_above_that_mixture_meV_per_atom": 64}, "notes_on_the_results": {"notes": ["No lower state came from starting with parallel or opposed spins."]}, "run_times": {"relaxation_and_ground_state": ["The learned potential PET-MAD, first guess at the structure, which DFT may not use (6 atoms): 10 s on 4 vCPUs (AMD EPYC).", "r²SCAN single point, 10 runs: from 7 s (6 atoms, 324 k-points, light settings) to 16 s (12 atoms, 168 k-points, spin-polarised, light settings) on 4 vCPUs (AMD EPYC), summing to 1.9 min.", "r²SCAN single point, 2 runs (12 atoms, spin-polarised, light settings): 8 s (168 k-points) and 9 s (192 k-points) on 16 vCPUs (AMD EPYC).", "r²SCAN relaxation (6 atoms, 400 k-points, 6 steps): 16 s on 4 vCPUs (AMD EPYC).", "r²SCAN relaxation (6 atoms, 972 k-points, 4 steps): 9 s on 16 vCPUs (AMD EPYC).", "r²SCAN single point with band energies (6 atoms, 480 k-points, bands at 358 k-points): 8 s on 16 vCPUs (AMD EPYC).", "Together these used 18 vCPU-minutes."]}}